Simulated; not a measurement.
{"formula": "YZn3N3", "space_group": "P6_3/mmc", "property": "point defect", "of": {"defect": "Zr on Y's site"}, "method": {"name": "DD-RSH-CAM supercell at one k-point, with the atoms held where r²SCAN left them after a search in PBEsol, and corrected for its size", "program": "VASP 6.6.1, with our DFT code for the band gap and the permittivities, and pydefect 0.10.1 for the correction", "known_error": "Seventeen donors' levels were 0.19 eV from measured ones on average, but the six deeper than 0.1 eV were 0.4 off and the worst 1.7."}, "notes": ["Charges from +1 to −1 were calculated, in a supercell of 126 atoms whose images lie 10.2 Å apart. There, at one mean-value k-point, away from Γ, VASP relaxed ten defect structures with PBEsol, and then, with r²SCAN, the best at each charge that the defect held. A relaxation stops, often at its first step in the second functional, once it is predicted to gain under 4 meV more in the first or 8 meV in the second, and that gain is counted. One that runs out of steps may have up to 50 meV left. The size correction (after Kumagai and Oba) uses a static permittivity of 21 to 22 by axis.", "Only the nearest neighbours are listed, so longer bonds may be left out.", "A shallow level's depth isn't the hybrid's own, since the model takes its mass and permittivity from the study in r²SCAN."], "caution": "Some of these results are doubtful; see the notes after them.", "structure": {"cell": {"a": 3.4, "c": 17.219}, "sites": [["Y", "2a", 0, 0, 0], ["Zn", "2c", "1/3", "2/3", 0.25], ["Zn", "4f", "1/3", "2/3", 0.6329], ["N", "2d", "1/3", "2/3", 0.75], ["N", "4f", "1/3", "2/3", 0.0802]], "relaxed_in": "r²SCAN", "starting_structure": "a guess, made by putting other elements into a structure that a learned potential had relaxed, and scaling its cell"}, "values": {"host_band_gap_eV": 2.06, "stable_charges": [1, 0], "transition_levels": [{"charges": "+1/0", "above_valence_band_eV": 2.06, "below_conduction_band_eV": 0.0, "kind": "shallow donor"}]}, "ground_state": {"method": "r²SCAN", "program": "our DFT code", "energy_above_hull_meV_per_atom": 0, "magnetic_order": "none"}, "notes_on_the_results": {"notes": ["VASP then ran DD-RSH-CAM on two of the defect's structures and on the perfect cell, with the atoms held. Those are the states that were stable in r²SCAN or might become so, with any other spin that lay lowest in PBEsol but that neither of the two could hold, and the hybrid hasn't tested any other charge. The valence-band top is the perfect cell's highest level, moved by r²SCAN's step from its k-point to the true top, and the gap of 2.1 eV is DD-RSH-CAM's by our DFT code. DD-RSH-CAM's share of exact exchange falls from 100% at short range to 14% at long range, which is the inverse of the crystal's electronic permittivity, and is half way between at 0.3 Å.", "As the Fermi level rises through the gap, the defect's charge goes from +1 to 0. (+1/0) is shallow: no deeper state of its electron was found, and a hydrogen-like model with a calculated band mass of 0.18 free-electron masses binds it by under 0.01 eV. No negative state was found to be stable in the gap.", "Counting from the valence-band top, the study from r²SCAN's energies, in HSE06's gap of 1.8 eV, has (+1/0) shallow, under 0.01 eV from the conduction-band bottom by a hydrogen-like model.", "At a charge of +1, it has 6 N at 2.28 Å, where Y had 6 N at 2.40 Å.", "Where Zr has a partly filled d or f shell, its levels are less sure, since its structures and spins come from semilocal functionals, and a hybrid too can misplace such a shell. At a charge of −1 the extra electrons spread widely from each of the search's usual starting structures that settled in PBEsol, whose conduction band lies too low. So four distorted starting structures were relaxed again at a k-point where that band lies 0.38 eV higher. None gave a settled structure with those electrons localised in the gap. A DX centre isn't ruled out.", "The remaining notes are on the crystal's structure and ground state.", "At its size, the gap in r²SCAN is typically 20 to 40% too narrow, by our tests, and can be under half the real one."]}, "run_times": {"this_property": ["Our DFT code, r²SCAN DFPT permittivity and Born charges with their ground state (14 atoms, 162 k-points, 507-point k-mesh for the density and further k-points of its own for the field's response): 61 s on 16 vCPUs (AMD EPYC).", "Our DFT code, RPA@r²SCAN dielectric matrix at one q-point with its ground state (14 atoms, 9 k-points, 719 empty bands, 150 eV screening cutoff): 14 s on 16 vCPUs (AMD EPYC).", "Our DFT code, DD-RSH-CAM single point (14 atoms, 128 k-points): 52 s on 16 vCPUs (AMD EPYC).", "Our DFT code, r²SCAN single point (14 atoms, 98 k-points): 8 s on 4 vCPUs (AMD EPYC).", "Our DFT code, HSE06 single point (14 atoms, 128 k-points): 29 s on 16 vCPUs (AMD EPYC).", "Our DFT code, r²SCAN single point with band energies (14 atoms, 162 k-points, bands at 4 k-points): 10 s on 4 vCPUs (AMD EPYC).", "Our DFT code, r²SCAN DFPT Γ-point phonons, permittivity and Born charges with their ground state (14 atoms, 162 k-points, 507-point k-mesh for the density and further k-points of its own for the field's response): 88 s on 16 vCPUs (AMD EPYC).", "pydefect, finite-size charge corrections, 14 runs: 2 to 5 s each on 4 vCPUs, summing to 44 s.", "Its runs, timed or not, include those on the perfect crystal, and the semilocal search for the defect's structures."]}}